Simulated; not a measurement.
{"formula": "MnAl2O4", "space_group": "Fd-3m", "property": "surface energy and band edges", "of": {"face": "(1 1 0)", "termination": "half a plane of Al, with O at 0.19 Å beneath it as cut"}, "method": {"name": "r²SCAN+U (U = 1.7 eV on Mn) on a slab, with HSE06 for the band edges that are marked so", "program": "dft", "known_error": "Magnets with a gap are untested, and on ten faces of other crystals ionisation energies were on average 0.8 eV too low in r²SCAN and 0.4 eV off in HSE06, and up to 1.7 and 1.1 too low. No slab in those tests had a U."}, "notes": ["The slab was started in the crystal's magnetic order, and no other was tried at the face.", "The band edges are the crystal's own, and leave out the face's states in the gap.", "The moments are sizes, for each element's outermost atoms, however deep those lie. Each is within a sphere whose radius is about 0.4 of its atom's shortest bond, so a change in that bond at the face changes the value by that alone.", "The cut leaves half of one plane on each side, and a face that ends in a whole plane can have very different values.", "The cut breaks 12.6 Al–O (1.93 Å) and 8.4 Mn–O (2.01 Å) bonds per nm², for the two new faces together.", "With a U, the d or f electrons at a face may have several states, and no other was sought.", "The slab is bare and stoichiometric. A learned potential (PET-OMat) chose its cut and starting positions, from which r²SCAN+U relaxed it, with its middle held. A reconstruction may have been missed.", "The remaining notes are on the crystal's structure and ground state.", "In our tests on oxides of divalent Mn or Ni, the gap in r²SCAN with a U was mostly too narrow, by up to 1.8 eV.", "r²SCAN+U can choose the wrong magnetic order, or give one to a crystal that really has none."], "caution": "Some of these results are doubtful; see the notes after them.", "structure": {"origin_choice": 2, "cell": {"a": 8.209}, "sites": [["Mn", "8a", 0.125, 0.125, 0.125], ["Al", "16d", 0.5, 0.5, 0.5], ["O", "32e", 0.2665, 0.2665, 0.2665]], "relaxed_in": "r²SCAN+U (U = 1.7 eV on Mn)", "starting_structure": "a calculated one from the Materials Project", "slab": {"atoms": 84, "thickness_A": 17.4, "surface_cell": {"a": 5.8, "b": 8.21, "gamma": 90.0}}}, "values": {"surface_energy_J_per_m2": 2.13, "ionisation_energy_eV": 5.73, "electron_affinity_eV": 2.05, "ionisation_energy_hse06_eV": 6.35, "electron_affinity_hse06_eV": 1.76, "gap_at_face_eV": 2.53, "empty_surface_states_below_conduction_bottom_eV": 1.15, "tensile_surface_stress_averaged_over_directions_N_per_m": 1.4, "outer_atoms_move_out_from_slab_middle_A": {"Al": -0.51}, "moment_within_spheres_of_topmost_atoms_μB": {"Mn": 4.05}, "their_moment_within_spheres_in_the_crystal_μB": {"Mn": 4.01}}, "ground_state": {"method": "r²SCAN+U", "program": "dft", "energy_above_hull_meV_per_atom": 0, "magnetic_order": "antiferromagnetic"}, "notes_on_the_results": {"notes": ["Relaxing forms new Al–O bonds of 1.89 Å in place of severed ones.", "It moves O atoms by up to 1.9 Å, so the values are of a face that has rearranged, and may no longer end as it was cut.", "The surface stress isn't converged with thickness: a thinner slab gives 1.1 N/m.", "Another cut of this face, which the learned potential puts about as low or lower, wasn't calculated to the end or failed a check."]}, "run_times": {"this_property": ["The learned potential PET-OMat, first guess at the structure, which DFT may not use (14 atoms): 9 s on 4 vCPUs (AMD EPYC).", "The learned potential PET-OMat, screening and relaxations of candidate slabs, 5 runs: from 81 s (at most 96 atoms, 1 face) to 6.5 min (at most 96 atoms, 6 faces) on 16 vCPUs (AMD EPYC), summing to 18 min.", "r²SCAN+U single point, 15 runs (spin-polarised): from 23 s (56 atoms, 6 k-points, cell with vacuum) to 17 min (84 atoms, 70 k-points, cell with vacuum) on 16 vCPUs (AMD EPYC), summing to 41 min.", "r²SCAN+U single point, 4 runs (spin-polarised): from 27 s (28 atoms, 48 k-points) to 30 s (14 atoms, 80 k-points) on 4 vCPUs (AMD EPYC), summing to 1.9 min.", "r²SCAN+U single point, 3 runs (spin-polarised, cell with vacuum): from 8.8 min (140 atoms, 50 k-points) to 10 min (112 atoms, 60 k-points) on 32 vCPUs (AMD EPYC), summing to 29 min.", "r²SCAN+U relaxation in a fixed cell, 4 runs (6 k-points, spin-polarised, cell with vacuum): from 32 s (56 atoms, 5 steps) to 5.2 min (140 atoms, 8 steps) on 16 vCPUs, summing to 9.4 min.", "r²SCAN+U single point with band energies, 2 runs (bands at 22 k-points, spin-polarised, cell with vacuum): 2.6 min (84 atoms, 12 k-points) and 7.4 min (140 atoms, 8 k-points) on 16 vCPUs (AMD EPYC).", "r²SCAN+U single point with band energies (14 atoms, 4×4×4 k-mesh, bands at 1 k-point, spin-polarised): 11 s on 4 vCPUs (AMD EPYC).", "HSE06 single point (14 atoms, 4×4×4 k-mesh, spin-polarised): 15 s on 16 vCPUs (Intel Xeon 6975P-C).", "HSE06 single point (84 atoms, 6 k-points, spin-polarised, cell with vacuum): 60 min on 32 vCPUs (AMD EPYC).", "HSE06 single point (56 atoms, 6 k-points, spin-polarised, cell with vacuum): 28 min on 16 vCPUs (AMD EPYC).", "Together these used 76 vCPU-hours.", "These runs were for 5 cuts of its faces together."]}}